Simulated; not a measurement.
{"fragment": "Pt(MeCp)(CH2)(CH3)2", "formula": "PtC9H15", "abbreviations": {"MeCp": "methylcyclopentadienyl, C6H7"}, "face": "Pt(111)", "about": "Part of a network of reactions for the thermal atomic layer deposition of Pt on itself. The slab was cut from the crystal at rev-vdW-DF2's lattice (a = 3.954 Å), and is 6.8 Å thick, with its lowest 50% of atoms held. In rev-vdW-DF2's tests of this slab with Cl, CO and an adatom, a finer k-mesh than the energies' moved an energy of adsorption by up to 0.02 eV (1.5%), a wider cell (where the site was the same) by 0.03 eV (1.7%), and more held layers by 0.04 eV (2.7%), where the percentages are of those energies' mean size.", "method": "Plane-wave PAW DFT. rev-vdW-DF2 made the structures and vibrations, from starts that learned potentials proposed, and r²SCAN+rVV10, optB88-vdW and RPBE are single points on those structures. optB88-vdW is close kin to rev-vdW-DF2, so their agreement shows little, and RPBE has no dispersion, so it binds large fragments too weakly. A star marks what is adsorbed. Each fragment is alone in its cell on a clean face, where a film that grows is crowded and rough. Energies are electronic, with no zero-point energy unless they say so. The slab is Pt100, with its lowest 50 atoms held, in a cell of 1.69 nm² by 25 Å, with a dipole correction. Its k-mesh is 2×2 shifted for structures and 2×2 shifted for energies, which are extrapolated from a Gaussian smearing of 0.2 eV. Each energy had a search for lower electronic states. rev-vdW-DF2's also tested for a magnet, and the other methods have spin only where it found one. Free molecules and solids were relaxed in rev-vdW-DF2 too, in cells and meshes of their own, and each method has one cutoff for them and the slab. Atoms count as bonded within 1.22 times the sum of their covalent radii plus 0.1 Å, and hollows of different stacking aren't told apart. Wavenumbers are with the slab held still, so by the reduced mass the stretch of a bond to one of its atoms is too low, by up to about half where that atom is much the lighter.", "search": "The learned potential PET-MAD relaxed 112 starts, which were made by docking it at random sites. It then tried 96 changes to the lowest. Another learned potential relaxed 144 more starts. DFT relaxed 2 of the proposed structures.", "known_errors": ["Against 9 binding energies of H, O and small molecules on Ru, Rh and Ir, derived from measurements, the mean absolute error was 0.33 eV (29% of the mean size) in rev-vdW-DF2, 0.49 (43%) in r²SCAN+rVV10, 0.33 (29%) in optB88-vdW and 0.29 (25%) in RPBE. In rev-vdW-DF2, all of them were too strong. RPBE's error is mostly that of NH₃ and two alkanes, which it binds too weakly or not at all. In rev-vdW-DF2, 7 differences between them of over 0.2 eV (0.61 on average) were 25% off, and 100% had the right sign. So rev-vdW-DF2 missed our pass mark (0.2 eV and 25%, with differences under 50% off and 85% right in sign). Trends between faces are barely tested. No measured case had a halogen, a precursor or a large ligand, or was on Mo or a compound.", "In all 26 whole reactions that were checked against tabulated enthalpies (of metal halides, carbonyls and RuO₄), all four methods put the way from the gaseous precursor to the film too far uphill, by a mean 1.6 to 1.9 eV a molecule (47% to 57% of the mean size). Their spread doesn't show this error, and how it's shared among the steps is unknown.", "A random 75 early fragments were searched again, about three times as hard and from another seed. In rev-vdW-DF2 that found a state over 0.1 eV lower (3% of a mean formation energy) in 6 of them, by at most 0.8 eV. The larger ones among them had had about 50 to 65 starts on PET-MAD, where later ones have 112."], "first_starts_that_became_something_else_on_PET-MAD": {"Pt(C2H5)(MeCp)(CH3)*": 17, "Pt(MeCp)(CH2)(CH3)* + CH3*": 12, "Pt(MeCp)(CH3)2* + CH2*": 8, "Pt(CH2)(CH3)2* + (MeCp)*": 7, "others": 7}, "formation_energy_eV": {"reaction": "Pt(solid) + 9 CH4(g) → Pt(MeCp)(CH2)(CH3)2* + 10.5 H2(g)", "rev-vdW-DF2": 7.26, "r²SCAN+rVV10": 7.7, "optB88-vdW": 7.26, "RPBE": 10.81, "range": "3.55 eV, 43% of their mean size (0.44 eV without RPBE)", "signs": "agree"}, "in_rev-vdW-DF2": {"bonded": "Pt to 3 Pt; C to 1 Pt (×5)", "bonds_to_the_slab_Å": {"Pt1–Pt(s)": [2.6, 2.82, 2.86], "C2–Pt(s)": [2.03], "C17–Pt(s)": [2.3], "C18–Pt(s)": [2.19], "C20–Pt(s)": [2.12], "C22–Pt(s)": [2.11]}, "own_bonds_Å": {"Pt1–C2": 2.06, "Pt1–C5": 2.09, "Pt1–C9": 2.09, "C13–C17": 1.5, "C17–C18": 1.44, "C18–C20": 1.48, "C20–C22": 1.52, "Pt1–C24": 2.32, "C17–C24": 1.49, "C22–C24": 1.51}, "bader_charge_e": 0.28, "bader_charges_e": {"Pt1": 0.38, "C2": -0.17, "C5": -0.07, "C9": -0.07, "C13": 0.03, "C17": -0.03, "C18": -0.06, "C20": -0.05, "C22": -0.04, "C24": -0.09}, "work_function_eV": {"clean": 5.94, "with_it": 4.85}, "d_band_centre_of_the_bonded_atoms_when_clean_eV": -2.17, "largest_move_of_a_slab_atom_Å": 0.23, "wavenumbers_cm-1": "51 69 73 103 114 121 135 154 172 179 192 213 219 239 257 304 359 399 435 464 511 518 559 580 600 610 728 736 769 784 808 812 841 845 848 879 884 906 939 972 979 984 995 1002 1127 1181 1191 1212 1217 1229 1275 1344 1351 1365 1394 1397 1410 1413 1425 1430 2915 2937 2939 2941 2943 2977 2978 3014 3022 3022 3035 3039 3049 3052 3054", "structure_Å": "Pt1 0.00 0.00 2.23; C2 -2.03 0.36 2.18; H3 -2.65 -0.51 2.45; H4 -2.34 1.27 2.72; C5 -0.29 -1.54 3.61; H6 0.12 -2.43 3.11; H7 -1.36 -1.68 3.80; H8 0.24 -1.34 4.55; C9 -0.03 1.23 3.91; H10 0.88 1.08 4.51; H11 -0.92 1.05 4.52; H12 -0.05 2.25 3.50; C13 3.17 2.07 3.05; H14 2.27 2.61 2.71; H15 4.05 2.68 2.81; H16 3.10 1.96 4.15; C17 3.27 0.70 2.43; C18 4.53 0.08 2.16; H19 5.48 0.54 2.43; C20 4.38 -1.39 2.06; H21 5.02 -2.03 2.68; C22 2.88 -1.63 2.14; H23 2.57 -2.57 2.62; C24 2.25 -0.37 2.67; H25 2.05 -0.44 3.75; Pt(s) 1.08 0.68 -0.04; Pt(s) -1.84 0.67 0.19; Pt(s) -0.39 -1.79 0.04; Pt(s) 3.82 0.76 0.20; Pt(s) 5.16 -1.79 0.13; Pt(s) 2.38 -1.82 0.10"}, "notes_on_the_results": {"doubts": ["It has a ring that lies on the slab, and holds its Pt by only one carbon, so it's well on the way to splitting."]}, "run_times": ["a search for a fragment's poses with the learned potential PET-MAD (125 atoms): 1,564 s on 16 vCPUs (AMD EPYC).", "relaxations with a learned potential, and not DFT (125 atoms): 20 s on one shared H100.", "rev-vdW-DF2 relaxation of a slab, 3 runs (100 to 125 atoms): 124 to 1,301 s each on 16 vCPUs (AMD EPYC, Intel Xeon).", "rev-vdW-DF2 single point on a slab, with a search for lower electronic states, 3 runs (100 to 125 atoms): 39 to 751 s each on 16 vCPUs (AMD EPYC).", "r²SCAN+rVV10 single point on a slab, with a search for lower electronic states, 2 runs (100 to 125 atoms): 258 to 408 s each on 16 vCPUs (AMD EPYC).", "optB88-vdW single point on a slab, with a search for lower electronic states, 2 runs (100 to 125 atoms): 83 to 96 s each on 16 vCPUs (AMD EPYC).", "RPBE single point on a slab, with a search for lower electronic states, 2 runs (100 to 125 atoms): 107 to 174 s each on 16 vCPUs (AMD EPYC, Intel Xeon).", "rev-vdW-DF2 force constants of an adsorbate by finite differences in the DFT code, 5 runs (125 atoms): 2,492 to 8,224 s each on 16 vCPUs (Intel Xeon)."]}